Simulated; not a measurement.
{"formula": "Y4InSnC2", "space_group": "P-6m2", "property": "plasma frequency and Fermi velocity", "method": {"name": "r²SCAN", "program": "The DFT code and BoltzTraP2 26.3.1", "known_error": "In our tests on 28 metals, its plasma frequencies missed the measured ones by 13% in the median and were mostly too high, most of all in the magnets Fe and FeSn, at 1.7 and 2.6 times the measured."}, "notes": ["BoltzTraP2 interpolated the bands from 4104 irreducible k-points. The sums over the Fermi surface are at 300 K, without spin–orbit coupling. The plasma frequency is Drude's, unscreened. All electrons are taken to have one mean free path λ, which isn't calculated. Correlations that make electrons heavier are left out."], "structure": {"cell": {"a": 3.624, "c": 16.004}, "sites": [["Y", "2g", 0, 0, 0.3363], ["Y", "2h", "1/3", "2/3", 0.1679], ["In", "1a", 0, 0, 0], ["Sn", "1d", "1/3", "2/3", 0.5], ["C", "2i", "2/3", "1/3", 0.2536]], "relaxed_in": "r²SCAN", "starting_structure": "a calculated one from the Open Quantum Materials Database"}, "values": {"plasma_frequency_eV": 3.91, "rms_fermi_velocity_1e5_m_per_s": 7.7, "resistivity_times_mean_free_path_1e-16_ohm_m2": 28.2, "lowest_plasma_frequency_eV": 0.28, "highest_plasma_frequency_eV": 4.78, "resistivity_times_mean_free_path_along_best_axis_1e-16_ohm_m2": 18.9, "resistivity_times_mean_free_path_along_worst_axis_1e-16_ohm_m2": null}, "ground_state": {"method": "r²SCAN", "program": "dft", "energy_above_hull_meV_per_atom": 86, "magnetic_order": "none"}, "notes_on_the_results": {"notes": ["The plasma frequency is 4.78 eV in the ab plane and 0.28 along c, with a root mean square of 3.91. On their own k-mesh, these sums have 0.22 states per eV and atom at the Fermi level.", "The resistivity times λ is 18.9 × 10⁻¹⁶ Ω m² in the ab plane and 2200 along c, with a harmonic mean of 28.2. A product of over 999 isn't given as a value, since it is only rough, and the k-mesh's noise can make it far too low."]}, "run_times": {"this_property": ["r²SCAN single point with band energies, 2 runs (8 atoms, 363 k-points): 12 s (bands at 42 k-points) and 18 s (bands at 111 k-points) on 4 vCPUs (AMD EPYC).", "r²SCAN single point with band energies, 10 runs (8 atoms, 363 k-points): from 10 s (bands at 320 k-points) to 39 s (bands at 2,052 k-points) on 16 vCPUs, summing to 3.1 min.", "BoltzTraP2, band interpolation and Boltzmann transport, 5 runs (8 atoms, 5 bands): from 5 s (42 irreducible k-points) to 23 s (1,638 irreducible k-points) on 4 vCPUs (Intel Xeon), summing to 48 s.", "BoltzTraP2, band interpolation and Boltzmann transport (8 atoms, 5 bands, 4,104 irreducible k-points): 2.7 min on 32 vCPUs (AMD EPYC).", "Together these used 2.4 vCPU-hours."]}}